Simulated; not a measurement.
{"formula": "K3InI4", "space_group": "Cmmm", "property": "effective masses", "method": {"name": "r²SCAN+rVV10 without spin–orbit coupling or phonons, as the bare bands' conductivity masses, averaged over each edge's carriers at 300 K", "program": "The DFT code and BoltzTraP2 26.3.1", "known_error": "In our tests against HSE06 with spin–orbit coupling, r²SCAN's mean masses were 8% off for the electrons of 12 semiconductors and 13% off for the holes of nine, which were mostly too light."}, "notes": ["A carrier's mass is the harmonic mean over directions.", "The distance to the next band is the least at one k-point, among the states within 0.1 eV of the edge.", "Spin–orbit coupling on its heavy atoms can change the masses markedly.", "Coordinates of k are in the reciprocal axes of the conventional cell.", "The remaining notes are on the crystal's structure and ground state.", "The gap of a halide in r²SCAN+rVV10 is typically 25 to 35% too narrow, by our tests."], "values": {"electron_mass_mₑ": 0.58, "electron_masses_by_direction_mₑ": {"along c": 0.33, "along a": 0.82, "along b": 1.1}, "electron_density_of_states_mass_mₑ": 1.1, "effective_density_of_conduction_states_at_300_K_per_cm3": 2.8e+19, "conduction_bottom_at": "zone-boundary point k = (0.5, 0.5, 0)", "distance_to_the_next_conduction_band_eV": 0.53, "hole_mass_mₑ": 2.9, "hole_masses_by_direction_mₑ": {"along a": 1.8, "along c": 4.2, "along b": 4.4}, "hole_density_of_states_mass_mₑ": 8.5, "effective_density_of_valence_states_at_300_K_per_cm3": 6.2e+20, "valence_top_at": "near k = (0.63, 0, 0.03)", "distance_to_the_next_valence_band_eV": 1.07}, "structure": {"cell": {"a": 9.897, "b": 13.978, "c": 4.935}, "sites": [["K", "2a", 0, 0, 0], ["K", "4f", 0.25, 0.25, 0.5], ["In", "2b", 0.5, 0, 0], ["I", "4h", 0.2506, 0, 0.5], ["I", "4i", 0, 0.2505, 0]], "relaxed_in": "r²SCAN+rVV10", "starting_structure": "a calculated one from the Alexandria database"}, "ground_state": {"method": "r²SCAN+rVV10", "program": "dft", "energy_above_hull_meV_per_atom": 21, "magnetic_order": "none"}, "notes_on_the_results": {"notes": ["The valence band comes within 0.02 eV of its top at the zone-boundary point k = (0.5, 0.5, 0) too."]}, "run_times": {"this_property": ["r²SCAN+rVV10 single point with band energies, 2 runs (8 atoms, 32 k-points): 9 s (bands at 1 k-point) and 13 s (bands at 33 k-points) on 4 vCPUs (Intel Xeon).", "r²SCAN+rVV10 single point with band energies, 5 runs (8 atoms, 32 k-points): from 9 s (bands at 253 k-points) to 10 s (bands at 320 k-points) on 16 vCPUs (AMD EPYC), summing to 47 s.", "BoltzTraP2, band interpolation and Boltzmann transport (8 atoms, 2 bands, 706 irreducible k-points): 11 s on 4 vCPUs (AMD EPYC).", "Together these used 15 vCPU-minutes."]}}